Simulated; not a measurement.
{"formula": "Ti3Ni4Sb4", "space_group": "I-42m", "property": "lattice thermal conductivity", "of": {"temperature_K": 300}, "method": {"name": "the phonons' Boltzmann equation with three-phonon, four-phonon and isotope scattering, and wave-like tunnelling between branches, on forces from r²SCAN", "program": "The DFT code, phono3py 4.13 and FourPhonon 1.3, with our own scripts for the force constants", "known_error": "In our test of r²SCAN near 300 K on 44 crystals that are bonded in three dimensions, it lay typically 13% above single crystals' measured values and 50% above polycrystals', and one in ten was off by a factor of 2."}, "notes": ["The conductivity is a mean over directions, for the perfect lattice as it is at 0 K, whether or not that survives to this temperature.", "The force constants were fitted to the forces in 126 randomly displaced supercells, with Born charges found by perturbation theory with r²SCAN.", "The strongest bonds set the cubic forces' share, which says little of a loosely held atom.", "The carriers' medians are weighted by the heat that each mode carries, and that of the free path needn't be the product of the other two. These medians follow whichever modes still carry the heat, so more scattering can raise them.", "Branches are counted from the lowest at each wavevector.", "The phonons' mesh has 810 wavevectors, and a listed mode's share of the heat is that of all its equivalent wavevectors together. The modes nearest Γ also stand for the longer waves that the mesh misses, so their shares, and those of the lowest frequencies, depend on the mesh.", "Tunnelling between branches is in the conductivity, and is left out of the shares of the heat and of the medians.", "The grains' walls are taken to scatter every phonon. The values by axis within one grain include tunnelling.", "The crystal is taken as perfectly ordered, and any mixing of its elements on one kind of site, as in a solid solution, would usually lower the conductivity, and greatly if their masses differ widely.", "An element's sites are numbered in the order in which the structure lists them.", "Wavevectors q are in the reciprocal axes of the conventional cell.", "The values leave out spin–orbit coupling."], "caution": "The crystal's structure or ground state is in some doubt; see the notes after the results.", "structure": {"cell": {"a": 5.878, "c": 11.621}, "sites": [["Ti", "2a", 0, 0, 0], ["Ti", "4d", 0, 0.5, 0.25], ["Ni", "8i", 0.236, 0.236, 0.1295], ["Sb", "4c", 0, 0.5, 0], ["Sb", "4e", 0, 0, 0.2641]], "relaxed_in": "r²SCAN", "starting_structure": "a calculated one from the Open Quantum Materials Database"}, "values": {"conductivity_W_per_m_K": 11, "conductivity_by_axis_W_per_m_K": {"a": 11, "b": 11, "c": 11}, "isotopically_pure_conductivity_W_per_m_K": 11, "conductivity_in_100_nm_grains_W_per_m_K": 5.2, "conductivity_by_axis_within_one_100_nm_grain_W_per_m_K": {"a": 5.3, "b": 5.3, "c": 4.8}, "frequency_below_which_heat_is_carried_in_100_nm_grains_cm-1": {"50%": 72, "90%": 149}, "percent_of_heat_by_the_lowest_three_branches_in_100_nm_grains": 75, "lattice_thermal_diffusivity_mm2_per_s": 5.4, "isochoric_heat_capacity_MJ_per_m3_K": 2.09, "heat_carriers": {"median_free_path_nm": 120, "median_speed_km_per_s": 2.9, "median_lifetime_ps": 39, "percent_of_heat_capacity_that_carries_half_the_heat": 0.69}, "frequency_below_which_heat_is_carried_cm-1": {"50%": 54, "90%": 108}, "percent_of_heat_by_frequency_cm-1": {"0 to 20": 10, "20 to 40": 21, "40 to 60": 29, "60 to 80": 21, "80 to 100": 7, "100 to 120": 5, "120 to 140": 2, "140 to 160": 2, "over 160": 3}, "percent_of_heat_by_branch": {"1": 26, "2": 30, "3": 31, "4": 2, "5": 2, "6": 1, "7 to 33": 7}, "modes_that_carry_the_most_heat": [{"branch": 3, "at": "q = (1/9, 0, 0)", "equivalent_wavevectors": 4, "frequency_cm-1": 34, "speed_km_per_s": 5.3, "lifetime_ps": 97, "percent_of_heat": 4.8}, {"branch": 3, "at": "q = (1/9, 0, 1/5)", "equivalent_wavevectors": 8, "frequency_cm-1": 46, "speed_km_per_s": 5.2, "lifetime_ps": 63, "percent_of_heat": 4.8}, {"branch": 1, "at": "q = (1/9, 0, 0)", "equivalent_wavevectors": 4, "frequency_cm-1": 19, "speed_km_per_s": 3.0, "lifetime_ps": 210, "percent_of_heat": 3.4}, {"branch": 3, "at": "q = (1/9, 1/9, 1/5)", "equivalent_wavevectors": 8, "frequency_cm-1": 57, "speed_km_per_s": 5.1, "lifetime_ps": 48, "percent_of_heat": 3.2}, {"branch": 3, "at": "q = (0, 0, 1/5)", "equivalent_wavevectors": 2, "frequency_cm-1": 31, "speed_km_per_s": 5.3, "lifetime_ps": 140, "percent_of_heat": 2.9}, {"branch": 2, "at": "q = (1/9, 0, 0)", "equivalent_wavevectors": 4, "frequency_cm-1": 20, "speed_km_per_s": 3.1, "lifetime_ps": 160, "percent_of_heat": 2.8}, {"branch": 2, "at": "q = (1/9, 0, 1/5)", "equivalent_wavevectors": 8, "frequency_cm-1": 27, "speed_km_per_s": 3.1, "lifetime_ps": 95, "percent_of_heat": 2.6}, {"branch": 3, "at": "q = (1/9, 1/9, 0)", "equivalent_wavevectors": 4, "frequency_cm-1": 49, "speed_km_per_s": 5.2, "lifetime_ps": 60, "percent_of_heat": 2.4}], "heat_capacity_weighted_anharmonic_linewidth_percent_of_frequency": 0.51, "cubic_forces_at_classical_thermal_displacements_percent_of_harmonic": 14, "four_phonon_percent_of_heat_carrying_phonons_scattering": 2, "tunnelling_percent_of_conductivity": 1}, "ground_state": {"method": "r²SCAN", "program": "dft", "energy_above_hull_meV_per_atom": 0, "magnetic_order": "none"}, "notes_on_the_results": {"notes": ["The conductivity would be 2% higher without four-phonon scattering, and unchanged in the relaxation-time approximation.", "Our own correction for the longest sound waves, which phono3py's mesh samples poorly, gives 14% of the conductivity.", "By the fitted force constants, the lowest optical mode at Γ is 111 cm⁻¹, moving the atoms mostly perpendicular to c, with 86% of its kinetic energy on Sb (71% on Sb1 and 16% on Sb2) and 10% on Ni; and the lowest mode of the waves that double the cell, at the zone-boundary point q = (0, 0, 1), is 73 cm⁻¹, moving the atoms mostly perpendicular to c, with 63% of its kinetic energy on Sb (37% on Sb2 and 26% on Sb1), 24% on Ni and 14% on Ti (14% on Ti2). A mode can be low because its atoms are heavy, so these shares needn't show which atom is held most loosely.", "A separate calculation of its harmonic spectrum, by frozen waves, found no imaginary mode at its own wavevectors.", "The remaining notes are on the crystal's structure and ground state.", "Without spin–orbit coupling, a narrow gap in r²SCAN of a compound of Sb, Te, Hg or Tl can be too wide as well as too narrow."]}, "run_times": {"this_property": ["Drawing of randomly displaced supercells: 2 s on 4 vCPUs (AMD EPYC).", "r²SCAN single point, 104 runs: from 10 s (44 atoms, 9 k-points) to 41 s (55 atoms, 12 k-points) on 16 vCPUs (AMD EPYC), summing to 31 min.", "r²SCAN single point, 26 runs (33 atoms): from 20 s (9 k-points) to 36 s (12 k-points) on 4 vCPUs (AMD EPYC), summing to 12 min.", "r²SCAN DFPT permittivity and Born charges with their ground state (11 atoms, 147 k-points, further k-points of its own for the field's response): 20 s on 16 vCPUs (AMD EPYC).", "phono3py and FourPhonon, phonon Boltzmann transport with three-phonon scattering and randomly sampled four-phonon processes, after a fit of force constants to given forces (11 atoms, 810 three-phonon q-points): 3.1 min on 16 vCPUs (AMD EPYC).", "Together these used 9.9 vCPU-hours."]}}